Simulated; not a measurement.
{"formula": "ThRu2SiC", "space_group": "Cmcm", "property": "Bader charges", "method": {"name": "r²SCAN, with Bader's analysis of the density", "program": "our DFT code", "known_error": "In our tests on over 100 crystals, our DFT code's and VASP's mean charges of an element differed by 0.01 e in the median, and by about 0.3 e at most, in perchlorates, where our DFT code's match a calculation with all the electrons."}, "notes": ["A Bader charge is not an oxidation state: in a salt it's usually smaller, and in an alloy it also counts how the atoms share the space.", "Our own script averages the atoms' charges, and gives any maximum of the density on a bond between two like atoms of a non-metal or metalloid to those atoms.", "Electrons between the atoms, as in an electride, count as an atom's unless the density has a maximum there.", "The values leave out spin–orbit coupling."], "values": {"mean_charges_e": {"Th": 2.0, "Ru": -0.4, "Si": 0.04, "C": -1.23}, "mean_basin_volumes_Å3": {"Th": 19.9, "Ru": 17.0, "Si": 13.7, "C": 11.4}}, "structure": {"cell": {"a": 3.948, "b": 11.183, "c": 7.159}, "sites": [["Th", "4c", 0, 0.4445, 0.25], ["Ru", "8f", 0, 0.1641, 0.056], ["Si", "4c", 0, 0.7258, 0.25], ["C", "4a", 0, 0, 0]], "relaxed_in": "r²SCAN", "starting_structure": "a calculated one from the Alexandria database"}, "ground_state": {"method": "r²SCAN", "program": "our DFT code", "energy_above_hull_meV_per_atom": 0, "magnetic_order": "none"}, "run_times": {"this_property": ["Our DFT code, r²SCAN single point with Bader charges (10 atoms, 540 k-points): 37 s on 4 vCPUs (Intel Xeon)."]}}